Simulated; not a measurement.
{"property": "core-level binding energies and their shifts (XPS)", "molecule": "Hf(OEt)4", "molecule_name": "tetraethoxohafnium", "structure_from": "One conformer of a single free molecule, which r²SCAN+rVV10 in our DFT code relaxed from the learned potential OrbMol's. Some such vapours are largely dimers, and some of these compounds may never have been made.", "series": ["Core levels of compounds of Hf, as free molecules, changing the ligands", "Core levels of the compounds M(OEt)4, as free molecules, changing the central atom M"], "definition": "A binding energy is the energy that takes one electron out of that atom's core shell, with the other electrons relaxed and the nuclei held, as in the main line of an X-ray photoelectron spectrum (XPS). It counts from the vacuum level. A shift is this line less the other, so that a positive one is a higher binding energy. Its initial-state part is the change in the depth of the shell's Kohn–Sham level without a hole, and its final-state part is the rest, which is negative where the hole is better screened. Satellites, multiplets and vibrations are left out.", "method": "Plane-wave PAW DFT in VASP 6.6.1, in r²SCAN, HSE06, RPBE and PBEsol, all on that one structure, with a cutoff of 450 eV, real-space projectors, Gaussian smearing of 0.05 eV and a cube 19 Å wide, with the Coulomb kernel cut off. The PAW files are Hf_sv_GW, C, O and H. Each energy is the difference of two self-consistent total energies, with and without the hole (ΔSCF). The hole is spherical and has no spin, and the rest of the core is frozen. The runs have no spin. The electron leaves the molecule. With a hole the bands' fillings are held, with few or no empty bands, so VASP's warnings of too few bands and of their order are expected. The energy is minimised until a step gains under 3 meV, or for at most 40 steps (twice, if those still gain over 30), in PBEsol from the ground state's orbitals, and then in each other functional from the last one's. That aims at the state which grows out of the ground state, though where the hole pulls an empty level down, electrons can drift into it. Charges are Bader's, from critic2, and count the hole's own. They're only a rough guide to a shift, since a hole makes its atom's basin swell, and the border between two atoms of one element moves easily.", "scale": "The calculation gives only differences, so each functional is made to match one measured line of each element, which no shift depends on: Hf 4f7/2 at 14.2 eV from the Fermi level in hafnium (as given by the X-Ray Data Booklet), with HSE06 made to match r²SCAN on HfCl4 gas instead; C 1s at 290.84 eV in CH4 gas (as given by Wang and Chong, 2025); O 1s at 539.9 eV in H2O gas (as given by Ozaki et al., 2016). ", "known_errors": "Our lab check was on free molecules. r²SCAN missed 90 measured shifts between two gases or two atoms of one by 0.14 eV on average, or 7% of their mean size (HSE06 by 0.16 eV, RPBE by 0.21 eV and PBEsol by 0.17 eV), and by 0.8 at most, and had the right sign in 86 of the 86 of 0.2 eV or more. That met our own marks. It didn't cover all of this molecule's elements. A transition metal's own line in a compound is less sure: r²SCAN missed 6 measured shifts of Ti, Cr, Fe and Co between gases by 0.45 eV on average, or 18% (HSE06 by 0.30 eV). The scale of Hf is set in a metallic crystal, and carries over to other materials less well. On such scales r²SCAN's binding energies of gases were off from measurements by -0.1 to +0.1 eV for Sn, -1.2 to -0.3 eV for Ti, -1.1 to -0.3 eV for Cr, +0.3 to +0.4 eV for Fe and +0.2 to +0.9 eV for Co (at most 0.3%), and no other element was tested. A distance between such a line and another element's has that error too, and shifts between like compounds should be surer. On the molecules by which we chose the PAW files, r²SCAN's shifts differed on average from those of all-electron PySCF, whose whole core relaxes, by 0.04 eV for Hf (2%; 3 molecules; 0.25 eV in the final-state part alone), 0.05 eV for C (1%; 10 molecules; 0.03 eV in the final-state part alone) and 0.03 eV for O (2%; 8 molecules; 0.05 eV in the final-state part alone). A line also depends on its structure: bonds 0.02 Å shorter moved one molecule's Hf 4f by 0.22 eV.", "lines": [{"line": "Hf 4f7/2", "atom": "Hf1", "which_is": "Hf bonded to 4 O", "atoms_like_it_with_itself": 1, "bond_lengths_ang": {"O": [1.91, 1.92, 1.92, 1.92]}, "binding_energy_eV": {"r²SCAN": 21.35, "HSE06": 21.37, "RPBE": 21.07, "PBEsol": 21.03}, "shifts": [{"from": "free HfCl4's Hf bonded to 4 Cl", "eV": {"r²SCAN": -2.92, "HSE06": -2.9, "RPBE": -2.85, "PBEsol": -2.85}, "initial-state_part_in_r²SCAN_eV": -3.06, "final-state_part_in_r²SCAN_eV": 0.14}], "in_r²SCAN": {"bader_charge_without_and_with_the_hole_e": [2.56, 2.7]}}, {"line": "C 1s", "atom": "C2", "which_is": "C bonded to 3 H and C", "atoms_like_it_with_itself": 4, "bond_lengths_ang": {"H": [1.09, 1.09, 1.09], "C": [1.52]}, "binding_energy_eV": {"r²SCAN": 290.35, "HSE06": 290.37, "RPBE": 290.3, "PBEsol": 290.36}, "shifts": [{"from": "free CH4's C bonded to 4 H", "eV": {"r²SCAN": -0.49, "HSE06": -0.47, "RPBE": -0.54, "PBEsol": -0.48}, "initial-state_part_in_r²SCAN_eV": 0.17, "final-state_part_in_r²SCAN_eV": -0.66}], "in_r²SCAN": {"bader_charge_without_and_with_the_hole_e": [0.03, -1.13], "range_of_the_like_atoms'_initial-state_shifts_from_this_one_eV": [0.0, 0.08]}}, {"line": "C 1s", "atom": "C3", "which_is": "C bonded to 2 H, O and C", "atoms_like_it_with_itself": 4, "bond_lengths_ang": {"H": [1.1, 1.1], "O": [1.4], "C": [1.52]}, "binding_energy_eV": {"r²SCAN": 291.82, "HSE06": 291.86, "RPBE": 291.7, "PBEsol": 291.81}, "shifts": [{"from": "free CH4's C bonded to 4 H", "eV": {"r²SCAN": 0.97, "HSE06": 1.02, "RPBE": 0.86, "PBEsol": 0.97}, "initial-state_part_in_r²SCAN_eV": 1.74, "final-state_part_in_r²SCAN_eV": -0.77}], "in_r²SCAN": {"bader_charge_without_and_with_the_hole_e": [0.59, -0.54], "range_of_the_like_atoms'_initial-state_shifts_from_this_one_eV": [0.0, 0.12]}}, {"line": "O 1s", "atom": "O4", "which_is": "O bonded to C and Hf", "atoms_like_it_with_itself": 4, "bond_lengths_ang": {"C": [1.4], "Hf": [1.92]}, "binding_energy_eV": {"r²SCAN": 536.56, "HSE06": 536.55, "RPBE": 536.44, "PBEsol": 536.68}, "shifts": [{"from": "free H2O's O bonded to 2 H", "eV": {"r²SCAN": -3.34, "HSE06": -3.35, "RPBE": -3.46, "PBEsol": -3.22}, "initial-state_part_in_r²SCAN_eV": -0.88, "final-state_part_in_r²SCAN_eV": -2.46}], "in_r²SCAN": {"bader_charge_without_and_with_the_hole_e": [-1.25, -0.7], "range_of_the_like_atoms'_initial-state_shifts_from_this_one_eV": [0.0, 0.18]}}], "agreement_of_the_functionals": {"shifts_whose_sign_they_agree_on": 4, "shifts_whose_sign_they_disagree_on": 0, "their_mean_span": "0.13 eV, or 7% of the shifts' mean size"}, "structure": {"about": "In Å. The atoms with lines are numbered.", "atoms": ["Hf1 0.00 0.00 0.00", "C2 -0.86 1.12 -3.61", "C3 -1.53 1.68 -2.37", "O4 -1.03 1.08 -1.21", "H -1.25 1.60 -4.51", "H 0.22 1.28 -3.57", "H -1.04 0.05 -3.68", "H -1.36 2.76 -2.31", "H -2.61 1.52 -2.42", "C 1.69 -3.38 -1.12", "C 2.06 -2.00 -1.62", "O 1.27 -1.01 -1.01", "H 0.65 -3.60 -1.34", "H 1.84 -3.45 -0.05", "H 2.31 -4.14 -1.61", "H 1.93 -1.94 -2.71", "H 3.11 -1.78 -1.41", "C 3.32 1.33 1.59", "C 1.92 1.81 1.97", "O 0.94 1.13 1.23", "H 3.42 0.27 1.79", "H 3.50 1.50 0.53", "H 4.07 1.87 2.17", "H 1.83 2.88 1.78", "H 1.75 1.64 3.04", "C -1.83 -3.49 1.16", "C -2.02 -2.06 1.62", "O -1.15 -1.19 0.96", "H -2.02 -3.57 0.09", "H -0.80 -3.82 1.35", "H -2.51 -4.16 1.69", "H -3.06 -1.75 1.44", "H -1.85 -1.99 2.71"]}, "run_times": ["the ground state of a molecule in VASP, in PBEsol and then RPBE and then r²SCAN and then HSE06 (33 atoms): 512 s on 16 vCPUs (AMD EPYC).", "a core hole of a molecule in VASP, in PBEsol and then RPBE and then r²SCAN and then HSE06, 4 runs (33 atoms): 393 to 524 s each on 16 vCPUs (AMD EPYC, Intel Xeon)."]}